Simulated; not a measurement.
{"material": "amorphous Ti₀.₇Ba₀.₃O₁.₄₆N₀.₁₆ on GaN", "family": "amorphous insulators on GaN and silicon carbide", "design": {"channel": "GaN", "host": "Ti", "guest": "Ba", "share": 0.3, "nitrogen": 0.1}, "what": "one cell of amorphous Ti₀.₇Ba₀.₃O₁.₄₆N₀.₁₆", "formula": "Ba11Ti26N6O54", "method": "Quenched from the melt with the learned potential PET-MAD, which also gave the vibrations, and relaxed with its cell in r²SCAN (our DFT code). The gap with vibrations is from one snapshot, so its difference from the gap at rest is noisy. A gap is at Γ. It passes over one filled level for every 20 anions, and up to as many empty ones that are spread over fewer than ten atoms. The optical permittivity is from r²SCAN in VASP.", "check_against_measurements": {"summary": "Barriers for holes were compared with 18 photoemission values from three groups, mostly of simple oxides on GaN. A change of insulator within one group's values was 0.63 eV off, against 1.03 eV for predicting no change, but among the metal oxides alone it was hardly better than predicting no change. Barriers for electrons failed the same check (1.6 eV off, no better than no change), and oxynitrides, the interface's own dipole and the other properties are unchecked.", "properties": {"barrier for holes": {"bar": "missed, with an error in a change of 0.63 eV, where 0.5 was allowed and predicting no change gives 1.03", "least_change_taken_as_resolved": "0.65 eV"}}, "failed": {"barrier for electrons": "an error in a change of 1.63 eV, against a bar of 0.50 and 1.60 for predicting no change"}}, "known_limit": "Against 12 measured cases on GaN and SiC, ten of this method's conduction edges were within about 0.8 eV, as often high as low. MgO's was about 3 eV too low, and that of an oxide of Al and Ti 1.5 eV too high. So a change in the barrier for electrons between insulators was no better than predicting none.", "caveats": ["By our own rule, a cell is partly crystallised if its cations' strongest Bragg peak is over half a perfect crystal's. Glassy ones have 0.15 to 0.4 of it, and some lie between.", "The hybrid's gaps of these glasses can miss those of real films by about 2 eV either way. Silica's is 9.9 eV against a measured 8.9 (Afanas'ev and Stesmans, 2000), and MgO's barriers on GaN are 2.3 eV for holes and 0.1 for electrons, against a measured 1.2 and 2.8 (Supardan and colleagues, 2019)."], "quench_ps": 13.8, "partly_crystallised": false, "gap_ev": {"r2scan": 3.153, "hse06": 4.158, "dielectric_dependent_pbe0": 4.915, "dielectric_dependent_pbe0_with_vibrations": 4.883}, "cations": {"Ba": {"anions_around": 6.636, "median_bond_angstrom": 2.753}, "Ti": {"anions_around": 4.808, "median_bond_angstrom": 1.892}}, "largest_force_left_ev_angstrom": 0.043, "structure_from_learned_potential": {"lattice_angstrom": [[11.529, 0.0, 0.0], [0.0, 11.529, 0.0], [0.0, 0.0, 11.529]], "sites_fractional": [["O", 0.7024, 0.4145, 0.8414], ["O", 0.9822, 0.4759, 0.5608], ["O", 0.0018, 0.9607, 0.5828], ["O", 0.1897, 0.3444, 0.6568], ["Ba", 0.9827, 0.7104, 0.5864], ["Ti", 0.4539, 0.1322, 0.6535], ["O", 0.4948, 0.7688, 0.1959], ["Ba", 0.5744, 0.4882, 0.6531], ["Ti", 0.1308, 0.4498, 0.5461], ["O", 0.5501, 0.1469, 0.9507], ["O", 0.5664, 0.6875, 0.7691], ["Ba", 0.8798, 0.3243, 0.6819], ["O", 0.3383, 0.755, 0.7308], ["O", 0.9939, 0.7774, 0.9934], ["O", 0.2154, 0.2195, 0.2755], ["Ba", 0.2093, 0.8208, 0.957], ["Ti", 0.1358, 0.3567, 0.2708], ["O", 0.616, 0.7359, 0.4185], ["Ti", 0.0927, 0.1252, 0.3381], ["Ti", 0.3195, 0.3592, 0.7845], ["O", 0.038, 0.0862, 0.1749], ["O", 0.1017, 0.1878, 0.4936], ["Ti", 0.8845, 0.013, 0.5028], ["N", 0.3177, 0.6003, 0.8996], ["Ti", 0.7574, 0.792, 0.377], ["Ti", 0.66, 0.1937, 0.5273], ["Ti", 0.4855, 0.0003, 0.9125], ["O", 0.1051, 0.5908, 0.9983], ["Ba", 0.3216, 0.904, 0.5437], ["O", 0.7121, 0.3381, 0.5101], ["O", 0.3629, 0.4662, 0.1101], ["O", 0.9207, 0.0599, 0.3564], ["O", 0.5953, 0.3588, 0.0635], ["Ba", 0.7615, 0.3395, 0.2707], ["Ti", 0.2294, 0.6323, 0.4085], ["Ti", 0.5168, 0.4985, 0.1027], ["Ti", 0.1445, 0.8402, 0.2901], ["N", 0.8543, 0.9802, 0.0347], ["Ti", 0.9238, 0.8989, 0.9081], ["O", 0.8798, 0.7559, 0.811], ["O", 0.4584, 0.8315, 0.9681], ["Ti", 0.8192, 0.4668, 0.9489], ["Ti", 0.2573, 0.6261, 0.7331], ["Ti", 0.2335, 0.5004, 0.0038], ["Ti", 0.4127, 0.9004, 0.1402], ["O", 0.1749, 0.4686, 0.385], ["O", 0.9976, 0.3007, 0.2987], ["O", 0.8323, 0.6113, 0.0035], ["O", 0.1873, 0.0265, 0.6763], ["O", 0.1363, 0.4055, 0.1253], ["O", 0.8454, 0.6734, 0.3607], ["N", 0.9947, 0.8472, 0.2371], ["O", 0.4547, 0.0009, 0.7615], ["O", 0.2661, 0.8738, 0.1818], ["O", 0.0666, 0.9707, 0.8816], ["Ti", 0.9801, 0.6507, 0.8879], ["Ba", 0.0266, 0.2343, 0.9962], ["O", 0.3585, 0.49, 0.7002], ["O", 0.1657, 0.7817, 0.4446], ["Ti", 0.4602, 0.689, 0.8803], ["O", 0.0403, 0.1823, 0.7459], ["N", 0.5804, 0.5391, 0.2438], ["O", 0.7969, 0.1227, 0.5776], ["O", 0.221, 0.3686, 0.9089], ["Ti", 0.5154, 0.6653, 0.3139], ["O", 0.8021, 0.8744, 0.5065], ["O", 0.3652, 0.0164, 0.0174], ["O", 0.6452, 0.9526, 0.9206], ["O", 0.5487, 0.6073, 0.9926], ["O", 0.8754, 0.9844, 0.777], ["O", 0.3379, 0.1394, 0.5423], ["O", 0.6444, 0.161, 0.3695], ["O", 0.7637, 0.2051, 0.9054], ["O", 0.33, 0.2048, 0.7504], ["O", 0.7022, 0.1297, 0.1429], ["O", 0.4713, 0.3548, 0.8564], ["Ba", 0.6902, 0.7718, 0.0579], ["Ti", 0.6383, 0.0446, 0.2605], ["O", 0.7403, 0.9104, 0.26], ["O", 0.5581, 0.0494, 0.565], ["N", 0.1913, 0.5945, 0.5726], ["Ti", 0.0323, 0.0305, 0.735], ["O", 0.5556, 0.2528, 0.6494], ["Ti", 0.2005, 0.1779, 0.6211], ["Ba", 0.671, 0.8834, 0.6997], ["Ti", 0.6062, 0.3031, 0.9139], ["Ba", 0.9794, 0.6063, 0.1847], ["N", 0.4904, 0.0124, 0.2242], ["O", 0.1754, 0.6749, 0.2616], ["O", 0.8657, 0.3812, 0.0669], ["O", 0.1679, 0.9939, 0.3617], ["Ba", 0.3933, 0.2105, 0.1268], ["O", 0.1041, 0.6755, 0.7841], ["O", 0.3854, 0.6457, 0.4068], ["Ti", 0.9225, 0.9805, 0.1962], ["Ti", 0.7269, 0.0805, 0.9882], ["O", 0.9381, 0.4878, 0.8476]]}, "structure_after_r2scan": {"lattice_angstrom": [[11.758, 0.266, -0.145], [0.266, 11.541, -0.087], [-0.145, -0.087, 11.419]], "sites_fractional": [["O", 0.6993, 0.4142, 0.8498], ["O", 0.9909, 0.4911, 0.5509], ["O", 0.0061, 0.9705, 0.5844], ["O", 0.1806, 0.3457, 0.6637], ["Ba", 0.9885, 0.7188, 0.5829], ["Ti", 0.4656, 0.123, 0.6379], ["O", 0.4931, 0.775, 0.2088], ["Ba", 0.5703, 0.4808, 0.6574], ["Ti", 0.1374, 0.4558, 0.5471], ["O", 0.5425, 0.1462, 0.9517], ["O", 0.5604, 0.6846, 0.777], ["Ba", 0.8919, 0.3387, 0.6617], ["O", 0.3329, 0.7513, 0.7501], ["O", 0.9976, 0.7698, 0.9868], ["O", 0.2099, 0.2094, 0.2696], ["Ba", 0.2045, 0.8159, 0.9624], ["Ti", 0.1364, 0.3525, 0.275], ["O", 0.616, 0.7378, 0.4333], ["Ti", 0.0918, 0.1233, 0.3376], ["Ti", 0.3312, 0.361, 0.7889], ["O", 0.0326, 0.0855, 0.1714], ["O", 0.1103, 0.1995, 0.4875], ["Ti", 0.8847, 0.0123, 0.5005], ["N", 0.3199, 0.5851, 0.9015], ["Ti", 0.7481, 0.7946, 0.3806], ["Ti", 0.663, 0.2019, 0.523], ["Ti", 0.4832, 0.0041, 0.91], ["O", 0.1052, 0.5771, 0.993], ["Ba", 0.2937, 0.8969, 0.5716], ["O", 0.7138, 0.3453, 0.512], ["O", 0.365, 0.4643, 0.1194], ["O", 0.9229, 0.0604, 0.3553], ["O", 0.5944, 0.3563, 0.0741], ["Ba", 0.7608, 0.3412, 0.2668], ["Ti", 0.2344, 0.6321, 0.4069], ["Ti", 0.5142, 0.498, 0.1112], ["Ti", 0.1521, 0.8417, 0.286], ["N", 0.8508, 0.9672, 0.0318], ["Ti", 0.9215, 0.89, 0.9005], ["O", 0.8831, 0.7489, 0.8005], ["O", 0.4573, 0.8282, 0.9743], ["Ti", 0.8187, 0.4729, 0.9451], ["Ti", 0.2582, 0.6206, 0.7387], ["Ti", 0.2394, 0.4923, 0.0075], ["Ti", 0.4129, 0.9031, 0.1348], ["O", 0.1828, 0.468, 0.3865], ["O", 0.9979, 0.3069, 0.2923], ["O", 0.8337, 0.6174, 0.0013], ["O", 0.1739, 0.0602, 0.6901], ["O", 0.1445, 0.4041, 0.1307], ["O", 0.8354, 0.6795, 0.3393], ["N", 0.0058, 0.8491, 0.2289], ["O", 0.4608, 0.9996, 0.7521], ["O", 0.2699, 0.8807, 0.1802], ["O", 0.0595, 0.9621, 0.8769], ["Ti", 0.9837, 0.6427, 0.8824], ["Ba", 0.0281, 0.2424, 0.0039], ["O", 0.3568, 0.4837, 0.6936], ["O", 0.1619, 0.7791, 0.4416], ["Ti", 0.457, 0.6863, 0.8851], ["O", 0.9947, 0.1874, 0.7833], ["N", 0.5749, 0.5408, 0.255], ["O", 0.8051, 0.1313, 0.5707], ["O", 0.2409, 0.3529, 0.9213], ["Ti", 0.5134, 0.6716, 0.3267], ["O", 0.8113, 0.8714, 0.5083], ["O", 0.3585, 0.0166, 0.005], ["O", 0.639, 0.9447, 0.9219], ["O", 0.546, 0.6044, 0.0013], ["O", 0.8682, 0.9788, 0.7721], ["O", 0.3417, 0.115, 0.5362], ["O", 0.6372, 0.1735, 0.3646], ["O", 0.748, 0.1957, 0.9077], ["O", 0.3469, 0.2137, 0.7323], ["O", 0.7109, 0.1242, 0.1439], ["O", 0.4803, 0.3551, 0.8532], ["Ba", 0.684, 0.7685, 0.0668], ["Ti", 0.6367, 0.0508, 0.2584], ["O", 0.7321, 0.9119, 0.2672], ["O", 0.5807, 0.0471, 0.5612], ["N", 0.1956, 0.599, 0.5732], ["Ti", 0.0147, 0.043, 0.743], ["O", 0.5488, 0.2553, 0.628], ["Ti", 0.2149, 0.1848, 0.6149], ["Ba", 0.6713, 0.874, 0.697], ["Ti", 0.6127, 0.3012, 0.9231], ["Ba", 0.9868, 0.6092, 0.1814], ["N", 0.4971, 0.0195, 0.203], ["O", 0.1874, 0.6751, 0.2555], ["O", 0.8625, 0.3857, 0.0647], ["O", 0.1675, 0.9913, 0.3672], ["Ba", 0.3792, 0.2181, 0.1134], ["O", 0.1065, 0.6676, 0.7837], ["O", 0.3859, 0.6537, 0.4173], ["Ti", 0.9253, 0.9817, 0.1922], ["Ti", 0.7225, 0.0692, 0.9887], ["O", 0.9348, 0.4845, 0.8431]]}, "run_times": ["r²SCAN and HSE06 on the channel's crystal in our DFT code (4 atoms): 11 s on 16 vCPUs (Intel Xeon).", "melt, quench and vibrations of the glass with PET-MAD, 6 runs (97 atoms): 1,449 to 1,665 s each on 4 vCPUs (AMD EPYC).", "r²SCAN relaxation of the glass in our DFT code, 6 runs (97 atoms): 287 to 1,271 s each on 16 vCPUs (Intel Xeon).", "levels of the glass in our DFT code, once with HSE06 and twice with dielectric-dependent PBE0, 6 runs (97 atoms): 453 to 743 s each on 16 vCPUs (Intel Xeon).", "melt and quench of the insulator on the channel with PET-MAD, 10 runs (281 atoms): 1,056 to 3,447 s each on 16 vCPUs (AMD EPYC).", "r²SCAN relaxation of the stack in our DFT code, 10 runs (371 atoms): 430 to 963 s each on 16 vCPUs (Intel Xeon)."]}